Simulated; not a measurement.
{"material": "amorphous SiO₂/largely crystalline HfO₂ with an oxide layer of 75% Zr and 25% La", "family": "dipole layers between amorphous silica and largely crystalline hafnia", "design": {"dopant": "La", "codopant": "Zr", "share": 75}, "added_cations_1e14_per_cm2": {"La": 1.81, "Zr": 5.44}, "method": "Learned potentials made this structure. NEP89 quenched the two films, and PET-MAD relaxed them, and then, with every mass set to 25 u, melted the middle of the stack at 5000 K, held it at 3200 K for 4.5 ps, cooled it to 1400 K in 9 ps and then to 100 K, and relaxed it. r²SCAN at 500 eV (PAW, Γ point, dipole correction) then relaxed it for up to 12 steps, towards 0.12 eV/Å. Atoms tagged 0 stayed where the potentials put them, and those tagged 2 moved as one body. The undoped stacks' and crystalline oxides' values were calculated beforehand in the DFT code, with the same PAW files. A threshold shift is the vacuum step of a blank, which is the same stack with a layer of HfO₂, less this stack's.", "check_against_measurements": "This method missed its check: for six elements, differences between mean shifts were 0.32 V off, where 0.25 was allowed and predicting no change gives 0.44. That supports a large change's direction, and not its size. The other quantities are unchecked. No measured shift was compared for Zr.", "limits": "There is no silicon channel, gate metal or fixed charge, and the layer was put at the interface by hand. The potentials have no explicit long-range electrostatics. PET-MAD's energies favour large dipoles more than r²SCAN's do, so it probably exaggerates differences between layers. The slab's free faces can set its gap. The melt's height is fixed by an assumed volume for each oxide, which the added thickness mostly repeats.", "note": "This is one small glass. Its step scatters from glass to glass by 0.6 to 1.2 V, depending on the layer, so only the mean of many is a prediction. A state's shares are as the DFT code divides it among the atoms, and another division would give other shares.", "zero_of_the_shifts": "The blank only adds HfO₂ to HfO₂, which should shift nothing, yet its vacuum step lies 0.26 ± 0.05 V from that of the stack with no layer, for an unknown cause. So the zero of these shifts is unsure by about that much, and those from the blank were mostly more negative than the measured ones. This layer's mean shift is negative from the blank and positive from the stack with no layer, so the calculation doesn't show which way it moves a threshold.", "threshold_shift_of_all_cells_V": {"mean": -0.254, "standard_error": 0.067, "cells": 128, "mean_from_the_stack_with_no_layer": 0.01}, "r2SCAN": {"vacuum_step_hafnia_less_silica_eV": -1.121, "slab_gap_eV": 4.499, "highest_filled_state_shares": {"O": 0.95, "Si": 0.0, "Hf": 0.05, "Zr": 0.0, "La": 0.0}, "lowest_empty_state_shares": {"O": 0.37, "Si": 0.0, "Hf": 0.32, "Zr": 0.17, "La": 0.14}, "threshold_shift_V": -0.775, "largest_force_left_eV_per_angstrom": 0.063, "dopants": {"La": {"effective_coordination_number": 5.09, "oxygen_bond_angstrom": 2.421, "share_of_its_oxygens_on_Si": 0.33, "share_of_its_oxygens_on_Hf": 0.58}, "Zr": {"effective_coordination_number": 4.76, "oxygen_bond_angstrom": 2.045, "share_of_its_oxygens_on_Si": 0.5, "share_of_its_oxygens_on_Hf": 0.33}}, "Si_O_Si_bridges": 39, "oxygens_on_one_Si": 18, "O_O_bonds": 0}, "structure_from_the_learned_potentials": {"cell_angstrom": [10.5, 10.5, 29.0], "elements": "O O O O Si Si O Si Si Si Si O O Si O O O O Si O O O Si O O O Si Si O Si Si Si Si O O O O Si O O O Si O Si O O O O Si O O O O O O Si Si O Si O O O O O Si O O O O Si O O Hf O O O O O O O O O O O O O O Hf O Hf O Hf O O Hf O O O O O Hf Hf O Hf O O O O O Hf O Hf Hf Hf O Hf O Hf O Hf O O O O O O Hf Hf Hf O Hf O O O Hf Hf Hf O O O O Hf Hf O Zr O O Zr O O Zr La O O O Zr Zr O O O Zr La O O O O O", "tags": "11100110101111110100100100100100010101110111101110000011010011101010010111211112112221122211221212112121222222211222121212121112221211212112111211111111111111111111111", "positions_angstrom": [[1.756, 5.193, 11.034], [5.138, 9.431, 12.878], [2.441, 7.458, 12.291], [1.158, 9.436, 7.086], [10.282, 9.322, 7.892], [10.185, 7.855, 10.32], [7.133, 1.121, 10.893], [3.871, 9.848, 6.4], [0.978, 0.907, 10.82], [7.702, 5.45, 6.352], [3.455, 0.389, 9.196], [1.574, 8.836, 14.106], [3.792, 6.827, 10.235], [9.753, 0.537, 16.174], [7.317, 6.03, 16.537], [9.894, 1.12, 10.413], [6.388, 6.367, 6.153], [1.288, 2.097, 11.857], [8.786, 3.986, 8.745], [4.925, 8.612, 6.23], [10.276, 4.503, 9.158], [4.45, 1.598, 8.722], [5.206, 7.167, 6.914], [8.726, 7.198, 10.23], [5.641, 7.363, 8.478], [8.546, 9.056, 5.312], [2.373, 8.682, 15.576], [4.771, 2.083, 7.209], [7.656, 3.997, 5.618], [1.087, 5.344, 9.54], [1.164, 9.407, 5.474], [3.706, 4.853, 7.809], [9.131, 0.048, 5.716], [4.884, 4.892, 8.955], [3.899, 6.18, 6.873], [8.258, 3.356, 10.168], [9.299, 10.493, 7.345], [8.539, 1.874, 10.942], [7.637, 0.735, 18.625], [0.492, 7.381, 18.565], [9.624, 7.906, 7.432], [1.422, 8.717, 12.494], [3.9, 5.318, 12.455], [5.075, 10.078, 16.363], [7.362, 8.63, 11.879], [0.422, 7.996, 5.066], [4.125, 10.321, 10.515], [6.319, 6.323, 10.776], [5.212, 6.344, 9.634], [3.931, 3.467, 6.977], [6.352, 2.299, 7.076], [4.395, 0.877, 6.166], [0.125, 0.099, 5.009], [2.744, 9.601, 5.216], [1.494, 9.504, 16.6], [6.682, 9.193, 13.284], [9.46, 7.758, 5.796], [1.465, 10.1, 11.71], [7.792, 2.586, 6.423], [8.871, 6.288, 5.576], [6.394, 3.39, 13.534], [8.944, 2.346, 12.475], [0.739, 6.917, 9.542], [8.246, 1.367, 5.433], [7.597, 7.11, 11.396], [8.867, 2.793, 7.634], [1.926, 0.915, 9.499], [2.251, 5.004, 8.507], [7.91, 5.144, 7.958], [3.0, 6.182, 11.462], [3.472, 9.816, 7.988], [10.354, 9.255, 9.507], [4.108, 0.657, 19.787], [3.392, 5.948, 20.322], [1.403, 9.464, 23.988], [6.043, 4.549, 18.98], [9.415, 9.552, 15.668], [8.242, 2.59, 20.337], [5.74, 7.448, 18.649], [6.646, 5.965, 23.991], [2.97, 7.799, 18.319], [6.408, 3.264, 16.72], [1.718, 7.713, 22.172], [9.461, 9.468, 23.939], [9.457, 5.973, 23.946], [8.836, 3.893, 18.122], [0.184, 2.269, 19.772], [5.498, 0.716, 23.56], [4.248, 4.223, 21.978], [8.09, 5.969, 22.469], [5.424, 9.547, 20.239], [4.257, 4.109, 19.846], [4.248, 0.716, 21.973], [6.974, 4.218, 22.175], [5.588, 5.085, 17.001], [6.973, 0.717, 22.175], [0.668, 4.857, 16.489], [4.204, 5.976, 23.936], [8.762, 5.948, 20.269], [3.56, 4.669, 17.948], [5.502, 4.217, 23.563], [6.706, 9.298, 18.693], [6.972, 7.717, 22.178], [7.063, 2.694, 18.581], [1.721, 0.716, 22.171], [9.5, 0.717, 21.985], [9.46, 2.467, 23.94], [6.647, 9.467, 23.991], [1.718, 4.22, 22.166], [2.836, 9.465, 22.455], [4.205, 9.468, 23.928], [9.383, 0.708, 19.748], [1.619, 9.353, 18.582], [0.255, 0.715, 23.566], [9.499, 4.22, 21.986], [5.498, 7.716, 23.564], [3.033, 2.54, 20.296], [0.256, 4.216, 23.567], [5.248, 0.982, 15.59], [0.253, 7.714, 23.57], [8.162, 9.391, 20.339], [1.402, 5.962, 23.989], [2.9, 9.412, 20.317], [1.403, 2.469, 23.982], [7.073, 8.096, 14.355], [5.378, 2.215, 19.533], [9.049, 4.936, 16.378], [2.838, 5.967, 22.458], [8.088, 9.467, 22.467], [4.205, 2.468, 23.927], [9.761, 4.135, 19.936], [6.647, 2.467, 23.987], [0.981, 4.7, 19.116], [10.267, 0.67, 17.747], [8.09, 2.467, 22.466], [9.429, 7.802, 19.768], [2.837, 2.468, 22.453], [8.382, 8.18, 18.078], [7.084, 0.287, 13.572], [9.5, 7.714, 21.985], [0.12, 9.578, 19.897], [4.264, 7.801, 19.872], [8.185, 8.033, 15.977], [4.247, 7.716, 21.975], [6.899, 1.885, 14.944], [2.303, 7.071, 15.903], [2.52, 0.688, 18.498], [0.564, 2.633, 13.584], [0.286, 1.452, 15.255], [6.502, 9.279, 16.555], [5.361, 0.627, 11.827], [1.112, 5.964, 14.269], [2.188, 3.638, 14.18], [4.889, 10.354, 17.964], [8.081, 6.097, 12.543], [8.209, 4.216, 13.042], [1.879, 6.046, 17.849], [9.581, 6.637, 15.387], [8.341, 1.34, 16.116], [10.271, 4.437, 13.25], [4.198, 3.787, 13.652], [1.426, 2.546, 17.88], [4.629, 4.785, 15.314], [3.911, 9.203, 15.634], [4.32, 2.017, 12.689], [8.513, 3.702, 14.971], [0.03, 8.034, 11.924]]}, "structure_after_r2SCAN": {"cell_angstrom": [10.5, 10.5, 29.0], "elements": "O O O O Si Si O Si Si Si Si O O Si O O O O Si O O O Si O O O Si Si O Si Si Si Si O O O O Si O O O Si O Si O O O O Si O O O O O O Si Si O Si O O O O O Si O O O O Si O O Hf O O O O O O O O O O O O O O Hf O Hf O Hf O O Hf O O O O O Hf Hf O Hf O O O O O Hf O Hf Hf Hf O Hf O Hf O Hf O O O O O O Hf Hf Hf O Hf O O O Hf Hf Hf O O O O Hf Hf O Zr O O Zr O O Zr La O O O Zr Zr O O O Zr La O O O O O", "tags": "11100110101111110100100100100100010101110111101110000011010011101010010111211112112221122211221212112121222222211222121212121112221211212112111211111111111111111111111", "positions_angstrom": [[1.76, 5.158, 11.038], [5.105, 9.427, 12.926], [2.399, 7.391, 12.378], [1.158, 9.436, 7.086], [10.282, 9.322, 7.892], [10.18, 7.861, 10.342], [7.134, 1.116, 10.959], [3.871, 9.848, 6.4], [0.994, 0.88, 10.916], [7.702, 5.45, 6.352], [3.474, 0.381, 9.221], [1.487, 8.77, 14.187], [3.792, 6.821, 10.305], [9.62, 0.502, 16.316], [7.13, 6.01, 16.68], [9.907, 1.104, 10.497], [6.388, 6.367, 6.153], [1.258, 2.041, 12.001], [8.786, 3.986, 8.745], [4.925, 8.612, 6.23], [10.273, 4.512, 9.155], [4.45, 1.598, 8.722], [5.206, 7.167, 6.914], [8.709, 7.233, 10.276], [5.641, 7.363, 8.478], [8.546, 9.056, 5.312], [2.226, 8.664, 15.701], [4.771, 2.083, 7.209], [7.656, 3.997, 5.618], [1.091, 5.343, 9.55], [1.164, 9.407, 5.474], [3.706, 4.853, 7.809], [9.131, 0.048, 5.716], [4.875, 4.913, 8.966], [3.899, 6.18, 6.873], [8.266, 3.322, 10.15], [9.299, 10.493, 7.345], [8.539, 1.877, 10.983], [7.414, 0.724, 18.751], [0.237, 7.378, 18.707], [9.624, 7.906, 7.432], [1.398, 8.668, 12.562], [3.904, 5.27, 12.489], [4.905, 10.091, 16.478], [7.364, 8.608, 12.005], [0.422, 7.996, 5.066], [4.174, 10.321, 10.528], [6.323, 6.35, 10.79], [5.205, 6.363, 9.657], [3.931, 3.467, 6.977], [6.352, 2.299, 7.076], [4.395, 0.877, 6.166], [0.125, 0.099, 5.009], [2.744, 9.601, 5.216], [1.31, 9.481, 16.698], [6.637, 9.186, 13.382], [9.46, 7.758, 5.796], [1.484, 10.051, 11.775], [7.792, 2.586, 6.423], [8.871, 6.288, 5.576], [6.32, 3.412, 13.677], [8.901, 2.375, 12.515], [0.735, 6.915, 9.574], [8.246, 1.367, 5.433], [7.596, 7.108, 11.456], [8.867, 2.793, 7.634], [1.951, 0.904, 9.594], [2.251, 5.004, 8.507], [7.91, 5.144, 7.958], [2.988, 6.145, 11.518], [3.472, 9.816, 7.988], [10.356, 9.251, 9.508], [3.854, 0.648, 19.917], [3.1, 5.943, 20.439], [1.099, 9.458, 24.126], [5.797, 4.531, 19.118], [9.249, 9.525, 15.806], [7.962, 2.594, 20.476], [5.468, 7.434, 18.783], [6.341, 5.959, 24.129], [2.707, 7.824, 18.46], [6.231, 3.264, 16.848], [1.413, 7.707, 22.309], [9.157, 9.462, 24.076], [9.153, 5.967, 24.084], [8.613, 3.863, 18.255], [-0.096, 2.265, 19.925], [5.194, 0.71, 23.697], [3.944, 4.217, 22.116], [7.786, 5.963, 22.607], [5.151, 9.54, 20.36], [4.004, 4.097, 19.982], [3.944, 0.71, 22.111], [6.669, 4.212, 22.313], [5.39, 5.09, 17.142], [6.668, 0.711, 22.313], [0.485, 4.835, 16.649], [3.9, 5.97, 24.074], [8.491, 5.944, 20.404], [3.316, 4.648, 18.087], [5.198, 4.211, 23.701], [6.456, 9.281, 18.828], [6.668, 7.712, 22.315], [6.811, 2.675, 18.726], [1.417, 0.71, 22.309], [9.196, 0.711, 22.123], [9.155, 2.461, 24.078], [6.342, 9.462, 24.129], [1.414, 4.214, 22.303], [2.532, 9.459, 22.593], [3.9, 9.462, 24.066], [9.133, 0.693, 19.894], [1.338, 9.375, 18.702], [-0.049, 0.709, 23.704], [9.195, 4.214, 22.124], [5.193, 7.711, 23.701], [2.763, 2.541, 20.418], [-0.048, 4.21, 23.704], [5.113, 0.987, 15.694], [-0.051, 7.708, 23.707], [7.878, 9.368, 20.477], [1.098, 5.956, 24.127], [2.614, 9.415, 20.45], [1.098, 2.463, 24.12], [6.949, 8.079, 14.47], [5.116, 2.209, 19.672], [8.866, 4.911, 16.525], [2.534, 5.961, 22.596], [7.784, 9.461, 22.605], [3.901, 2.462, 24.065], [9.486, 4.136, 20.082], [6.342, 2.461, 24.125], [0.711, 4.709, 19.278], [10.098, 0.586, 17.907], [7.786, 2.461, 22.603], [9.174, 7.795, 19.914], [2.533, 2.463, 22.591], [8.144, 8.17, 18.222], [7.025, 0.283, 13.694], [9.196, 7.708, 22.123], [-0.143, 9.565, 20.064], [3.986, 7.8, 20.007], [8.01, 8.011, 16.124], [3.943, 7.71, 22.113], [6.785, 1.89, 15.092], [2.15, 7.061, 16.065], [2.295, 0.676, 18.616], [0.513, 2.586, 13.725], [0.168, 1.429, 15.42], [6.312, 9.264, 16.681], [5.355, 0.63, 11.901], [0.96, 5.965, 14.438], [2.115, 3.619, 14.27], [4.685, 10.377, 18.075], [8.069, 6.062, 12.582], [8.136, 4.191, 13.155], [1.653, 6.048, 18.033], [9.408, 6.616, 15.545], [8.213, 1.325, 16.26], [10.189, 4.385, 13.437], [4.128, 3.776, 13.746], [1.206, 2.574, 18.06], [4.475, 4.778, 15.43], [3.75, 9.213, 15.738], [4.301, 1.985, 12.81], [8.396, 3.68, 15.103], [0.011, 8.028, 11.949]]}, "run_times": ["melt and quench of 2 cells with the learned potential PET-MAD, 64 runs (167 atoms): 2,457 to 5,868 s each on 4 vCPUs (AMD EPYC, Intel Xeon).", "r²SCAN relaxation, 128 runs (167 atoms): 83 to 925 s each on 16 vCPUs (AMD EPYC, Intel Xeon).", "HSE06 single point, 4 runs (167 atoms): 431 to 597 s each on 16 vCPUs (AMD EPYC)."]}